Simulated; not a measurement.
{"material": "amorphous SiO₂/largely crystalline HfO₂ with an oxide layer of 50% In and 50% Nd", "family": "dipole layers between amorphous silica and largely crystalline hafnia", "design": {"dopant": "Nd", "codopant": "In", "share": 50}, "added_cations_1e14_per_cm2": {"In": 3.63, "Nd": 3.63}, "method": "Learned potentials made this structure. NEP89 quenched the two films, and PET-MAD relaxed them, and then, with every mass set to 25 u, melted the middle of the stack at 5000 K, held it at 3200 K for 4.5 ps, cooled it to 1400 K in 9 ps and then to 100 K, and relaxed it. r²SCAN in our DFT code at 500 eV (PAW, Γ point, dipole correction) then relaxed it for up to 12 steps, towards 0.12 eV/Å. Atoms tagged 0 stayed where the potentials put them, and those tagged 2 moved as one body. The undoped stacks' and crystalline oxides' values were calculated beforehand in our DFT code, with the same PAW files. A threshold shift is the vacuum step of a blank, which is the same stack with a layer of HfO₂, less this stack's. The learned potential is poor for open 4f shells, so it melted La in place of Nd, and only the DFT relaxation tells the two apart. There Nd is trivalent, with its 4f electrons held in the core, so their levels are left out of the gap.", "check_against_measurements": "This method missed its check: for six elements, differences between mean shifts were 0.32 V off, where 0.25 was allowed and predicting no change gives 0.44. That supports a large change's direction, and not its size. The other quantities are unchecked. No measured shift was compared for In. No measured shift was compared for Nd.", "limits": "There is no silicon channel, gate metal or fixed charge, and the layer was put at the interface by hand. The potentials have no explicit long-range electrostatics. PET-MAD's energies favour large dipoles more than r²SCAN's do, so it probably exaggerates differences between layers. The slab's free faces can set its gap. The melt's height is fixed by an assumed volume for each oxide, which the added thickness mostly repeats.", "note": "This is one small glass. Its step scatters from glass to glass by 0.6 to 1.2 V, depending on the layer, so only the mean of many is a prediction. A state's shares are as our DFT code divides it among the atoms, and another division would give other shares.", "caution": "Some of these results are doubtful; see the notes after them.", "zero_of_the_shifts": "The blank only adds HfO₂ to HfO₂, which should shift nothing, yet its vacuum step lies 0.26 ± 0.05 V from that of the stack with no layer, for an unknown cause. So the zero of these shifts is unsure by about that much, and those from the blank were mostly more negative than the measured ones.", "threshold_shift_of_all_cells_V": {"mean": -0.443, "standard_error": 0.072, "cells": 127, "mean_from_the_stack_with_no_layer": -0.181}, "r2SCAN": {"vacuum_step_hafnia_less_silica_eV": -2.255, "slab_gap_eV": 3.264, "highest_filled_state_shares": {"Si": 0.04, "O": 0.94, "Hf": 0.0, "Nd": 0.02, "In": 0.01}, "lowest_empty_state_shares": {"Si": 0.02, "O": 0.53, "Hf": 0.16, "Nd": 0.01, "In": 0.28}, "threshold_shift_V": 0.882, "largest_force_left_eV_per_angstrom": 0.201, "dopants": {"In": {"effective_coordination_number": 4.78, "oxygen_bond_angstrom": 2.114, "share_of_its_oxygens_on_Si": 0.65, "share_of_its_oxygens_on_Hf": 0.29}, "Nd": {"effective_coordination_number": 5.6, "oxygen_bond_angstrom": 2.415, "share_of_its_oxygens_on_Si": 0.75, "share_of_its_oxygens_on_Hf": 0.4}}, "Si_O_Si_bridges": 38, "oxygens_on_one_Si": 20, "O_O_bonds": 0}, "structure_from_the_learned_potentials": {"cell_angstrom": [10.5, 10.5, 29.0], "elements": "Si Si Si O Si O Si O O O O Si Si Si Si O O Si O Si Si O O Si O Si O O Si O O Si O Si O Si Si O Si Si Si O O O O O O O O Si O O O O Si O O O O O O O O O O O O O O O O O O Hf Hf O O O O O O O O O Hf O O O O O O O O Hf O O O Hf O Hf O O Hf O Hf Hf Hf O O O Hf O O Hf Hf O O Hf O O Hf Hf O O O Hf Hf O O Hf Hf O Hf O O O O Hf Hf O O Hf O O O Nd In O O In O O In Nd Nd O O O In Nd O O O O", "tags": "10111100011101110101110110100110100001000111000001010100100100000101011121111211211122212221211122121122112222222211222211212111121121211212122111111111111111111111", "positions_angstrom": [[3.272, 5.482, 11.324], [4.583, 10.281, 6.308], [5.563, 7.318, 11.395], [0.061, 9.115, 10.041], [8.277, 9.882, 16.149], [8.515, 3.938, 10.196], [7.96, 3.932, 8.694], [3.571, 0.845, 5.55], [2.392, 4.998, 7.812], [2.125, 1.365, 13.965], [5.935, 6.836, 9.881], [8.363, 6.566, 12.304], [2.43, 1.911, 6.067], [2.91, 8.014, 14.835], [4.786, 2.741, 10.774], [2.946, 0.676, 9.96], [4.439, 0.126, 7.911], [2.411, 2.207, 15.348], [9.932, 1.533, 7.566], [7.748, 3.644, 11.57], [8.292, 0.759, 11.671], [4.544, 6.19, 12.032], [4.771, 2.489, 9.089], [0.36, 10.31, 11.109], [4.443, 1.588, 11.896], [3.667, 1.329, 8.712], [3.114, 6.289, 9.928], [2.744, 3.464, 5.639], [8.448, 7.494, 6.865], [1.55, 9.805, 12.11], [0.531, 1.357, 10.759], [3.612, 7.319, 6.595], [1.001, 1.853, 16.153], [7.721, 10.218, 6.126], [0.664, 5.128, 5.946], [2.115, 6.365, 8.644], [6.062, 6.389, 8.334], [6.989, 0.146, 12.32], [2.249, 4.91, 6.187], [8.604, 1.15, 8.42], [9.87, 1.815, 5.962], [3.609, 3.881, 11.015], [1.919, 5.273, 12.183], [9.145, 7.011, 10.91], [9.361, 3.34, 5.625], [0.924, 1.578, 5.498], [7.606, 2.42, 8.235], [9.434, 7.773, 8.143], [8.337, 8.736, 5.824], [10.031, 7.619, 9.648], [4.711, 6.505, 7.473], [3.847, 6.771, 15.213], [7.852, 10.403, 7.739], [4.938, 8.773, 11.435], [9.651, 4.77, 6.369], [9.295, 4.494, 7.941], [0.697, 6.533, 9.388], [6.132, 10.405, 5.781], [3.072, 6.178, 5.539], [7.982, 4.968, 12.445], [4.128, 8.732, 6.009], [7.008, 7.414, 7.559], [8.808, 6.131, 6.034], [6.715, 4.896, 8.323], [2.352, 7.602, 7.605], [2.023, 8.742, 16.093], [8.712, 0.802, 5.383], [9.584, 10.354, 12.219], [2.51, 1.845, 7.694], [8.52, 0.805, 10.034], [6.936, 7.334, 12.296], [6.197, 3.404, 11.193], [8.859, 1.721, 23.544], [3.52, 6.83, 19.415], [8.913, 10.268, 19.474], [2.385, 6.415, 17.65], [4.726, 3.996, 17.5], [8.829, 3.472, 21.589], [3.798, 1.761, 16.089], [6.835, 9.259, 15.701], [1.175, 8.707, 23.617], [0.065, 5.374, 16.035], [7.554, 5.323, 19.54], [2.358, 8.547, 19.388], [4.984, 5.21, 22.073], [8.863, 8.714, 23.553], [8.826, 10.461, 21.597], [2.187, 5.236, 19.813], [6.104, 3.463, 21.777], [3.614, 1.714, 23.556], [8.832, 6.972, 21.588], [4.695, 1.834, 19.723], [0.859, 6.966, 21.788], [3.393, 3.543, 19.505], [7.591, 4.991, 16.314], [9.996, 5.191, 19.882], [3.615, 8.705, 23.544], [7.573, 6.963, 23.17], [2.264, 0.144, 17.959], [10.239, 5.218, 22.075], [2.085, 3.564, 17.876], [7.816, 10.245, 17.726], [7.568, 3.467, 23.17], [3.58, 6.943, 21.596], [8.78, 7.037, 19.466], [3.579, 0.043, 19.426], [10.239, 8.713, 22.086], [3.574, 10.466, 21.599], [3.575, 3.454, 21.59], [3.613, 5.201, 23.55], [10.24, 1.715, 22.082], [1.172, 1.716, 23.612], [1.17, 5.215, 23.608], [7.571, 10.465, 23.178], [6.17, 8.731, 18.208], [10.313, 7.07, 18.092], [0.852, 3.465, 21.791], [2.324, 10.461, 23.187], [6.424, 8.711, 23.601], [0.853, 10.462, 21.804], [8.641, 3.532, 19.467], [6.382, 5.265, 17.931], [6.418, 5.214, 23.599], [5.094, 10.483, 17.922], [8.86, 5.222, 23.54], [0.789, 5.191, 18.204], [5.489, 1.95, 17.271], [7.503, 8.726, 19.737], [7.056, 3.038, 18.342], [2.323, 6.957, 23.18], [1.122, 8.781, 17.87], [9.961, 3.42, 17.932], [4.983, 1.715, 22.079], [10.059, 8.716, 19.981], [6.421, 1.72, 23.602], [9.692, 1.693, 19.856], [7.602, 7.182, 17.725], [4.991, 8.709, 22.077], [0.923, 1.718, 18.235], [6.098, 10.464, 21.793], [10.351, 10.406, 18.05], [2.323, 3.461, 23.178], [6.105, 6.959, 21.779], [4.774, 5.141, 19.918], [1.573, 7.564, 13.979], [5.677, 0.141, 14.147], [0.702, 5.665, 13.939], [2.552, 3.798, 14.92], [9.451, 8.704, 16.009], [8.872, 6.681, 15.972], [6.556, 1.816, 15.7], [3.678, 9.256, 14.095], [3.523, 10.139, 11.605], [1.51, 2.801, 12.19], [0.572, 9.931, 14.368], [4.815, 8.751, 19.868], [5.087, 6.934, 17.99], [2.155, 1.833, 19.814], [3.359, 5.111, 16.269], [9.122, 3.075, 15.496], [9.261, 6.805, 13.66], [8.394, 2.32, 12.258], [8.994, 0.578, 15.311], [10.437, 3.722, 13.702]]}, "structure_after_r2SCAN": {"cell_angstrom": [10.5, 10.5, 29.0], "elements": "Si Si Si O Si O Si O O O O Si Si Si Si O O Si O Si Si O O Si O Si O O Si O O Si O Si O Si Si O Si Si Si O O O O O O O O Si O O O O Si O O O O O O O O O O O O O O O O O O Hf Hf O O O O O O O O O Hf O O O O O O O O Hf O O O Hf O Hf O O Hf O Hf Hf Hf O O O Hf O O Hf Hf O O Hf O O Hf Hf O O O Hf Hf O O Hf Hf O Hf O O O O Hf Hf O O Hf O O O Nd In O O In O O In Nd Nd O O O In Nd O O O O", "tags": "10111100011101110101110110100110100001000111000001010100100100000101011121111211211122212221211122121122112222222211222211212111121121211212122111111111111111111111", "positions_angstrom": [[3.352, 5.509, 11.192], [4.583, 10.281, 6.308], [5.557, 7.341, 11.344], [0.048, 9.081, 10.098], [8.529, 10.485, 15.651], [8.572, 3.962, 10.19], [7.96, 3.932, 8.694], [3.571, 0.845, 5.55], [2.392, 4.998, 7.812], [2.387, 2.054, 13.343], [5.993, 6.774, 9.886], [8.348, 6.633, 12.183], [2.43, 1.911, 6.067], [3.118, 8.491, 14.402], [4.858, 2.802, 10.717], [2.954, 0.854, 10.036], [4.439, 0.126, 7.911], [2.742, 2.835, 14.738], [9.932, 1.533, 7.566], [7.722, 3.744, 11.529], [8.274, 0.8, 11.656], [4.568, 6.179, 12.01], [4.771, 2.489, 9.089], [0.354, 10.4, 11.007], [4.805, 1.61, 11.812], [3.667, 1.329, 8.712], [3.245, 6.311, 9.803], [2.744, 3.464, 5.639], [8.448, 7.494, 6.865], [1.572, 10.095, 12.038], [0.412, 1.362, 10.38], [3.612, 7.319, 6.595], [1.44, 2.291, 15.606], [7.721, 10.218, 6.126], [0.664, 5.128, 5.946], [2.115, 6.365, 8.644], [6.062, 6.389, 8.334], [7.062, 0.074, 12.341], [2.249, 4.91, 6.187], [8.604, 1.15, 8.42], [9.87, 1.815, 5.962], [3.614, 3.874, 10.971], [1.875, 5.39, 11.8], [9.045, 6.952, 10.743], [9.361, 3.34, 5.625], [0.924, 1.578, 5.498], [7.606, 2.42, 8.235], [9.434, 7.773, 8.143], [8.337, 8.736, 5.824], [10.032, 7.613, 9.624], [4.711, 6.505, 7.473], [4.366, 7.563, 14.846], [7.852, 10.403, 7.739], [4.829, 8.723, 11.198], [9.651, 4.77, 6.369], [9.295, 4.494, 7.941], [0.719, 6.53, 9.411], [6.132, 10.405, 5.781], [3.072, 6.178, 5.539], [7.989, 5.028, 12.465], [4.128, 8.732, 6.009], [7.008, 7.414, 7.559], [8.808, 6.131, 6.034], [6.715, 4.896, 8.323], [2.352, 7.602, 7.605], [2.155, 9.241, 15.581], [8.712, 0.802, 5.383], [9.665, 10.578, 12.193], [2.51, 1.845, 7.694], [8.418, 0.809, 10.026], [6.92, 7.382, 12.256], [6.187, 3.659, 11.064], [9.353, 2.317, 22.946], [3.922, 7.393, 18.836], [9.338, 10.868, 18.893], [2.776, 6.938, 17.077], [5.048, 4.59, 16.964], [9.323, 4.068, 20.991], [4.18, 2.389, 15.398], [7.037, 9.855, 15.397], [1.668, 9.303, 23.019], [0.291, 5.873, 15.622], [8.012, 5.906, 19.003], [2.817, 9.112, 18.872], [5.477, 5.806, 21.475], [9.356, 9.31, 22.955], [9.32, 11.057, 20.999], [2.643, 5.812, 19.26], [6.597, 4.059, 21.179], [4.107, 2.31, 22.957], [9.326, 7.568, 20.99], [5.147, 2.432, 19.113], [1.353, 7.562, 21.19], [3.765, 4.132, 18.93], [7.817, 5.541, 15.823], [10.454, 5.736, 19.268], [4.108, 9.301, 22.946], [8.067, 7.559, 22.572], [2.636, 0.674, 17.43], [10.733, 5.814, 21.477], [2.409, 4.091, 17.354], [8.161, 10.929, 17.235], [8.061, 4.063, 22.572], [4.074, 7.539, 20.997], [9.191, 7.624, 18.888], [3.997, 0.62, 18.848], [10.733, 9.309, 21.488], [4.067, 11.062, 21.001], [4.068, 4.05, 20.992], [4.106, 5.797, 22.952], [10.734, 2.311, 21.484], [1.666, 2.312, 23.014], [1.664, 5.812, 23.009], [8.064, 11.061, 22.58], [6.573, 9.352, 17.604], [10.696, 7.658, 17.527], [1.345, 4.061, 21.193], [2.818, 11.057, 22.589], [6.918, 9.307, 23.003], [1.346, 11.059, 21.206], [9.066, 4.105, 18.884], [6.721, 5.859, 17.48], [6.912, 5.81, 23.001], [5.416, 11.093, 17.304], [9.354, 5.818, 22.942], [1.149, 5.733, 17.543], [5.843, 2.594, 16.808], [7.968, 9.316, 19.153], [7.417, 3.618, 17.841], [2.816, 7.553, 22.582], [1.471, 9.352, 17.45], [10.284, 3.908, 17.316], [5.476, 2.311, 21.481], [10.548, 9.329, 19.373], [6.914, 2.316, 23.004], [10.175, 2.276, 19.294], [7.965, 7.743, 17.202], [5.484, 9.305, 21.479], [1.323, 2.286, 17.672], [6.592, 11.06, 21.195], [10.712, 10.98, 17.419], [2.817, 4.057, 22.58], [6.599, 7.556, 21.181], [5.25, 5.719, 19.324], [1.997, 7.676, 13.583], [5.699, 0.762, 13.933], [0.967, 5.864, 13.603], [2.759, 4.475, 14.509], [9.646, 9.295, 15.428], [9.145, 7.241, 15.451], [6.898, 2.456, 15.234], [3.756, 9.854, 13.715], [3.62, 10.25, 11.594], [1.307, 3.047, 11.568], [0.83, 10.722, 14.176], [5.284, 9.394, 19.296], [5.472, 7.542, 17.452], [2.608, 2.387, 19.247], [3.863, 5.785, 15.632], [9.111, 3.615, 15.013], [9.412, 6.979, 13.363], [8.241, 2.381, 12.239], [9.26, 1.213, 14.895], [10.542, 3.955, 13.295]]}, "notes_on_the_results": {"known_limit": "Where our DFT code holds a lanthanide's 4f shell in the core, it uses pslibrary's PAW files with an added f projector. That projector was set by agreement with VASP, so a repeat in VASP isn't wholly independent. "}, "run_times": ["melt and quench of 2 cells with the learned potential PET-MAD, 64 runs (164 atoms): 2,757 to 4,960 s each on 4 vCPUs (AMD EPYC, Intel Xeon).", "r²SCAN relaxation in our DFT code, 127 runs (164 atoms): 118 to 1,465 s each on 16 vCPUs (AMD EPYC, Intel Xeon).", "HSE06 single point in our DFT code, 4 runs (164 atoms): 840 to 1,235 s each on 16 vCPUs (Intel Xeon)."]}